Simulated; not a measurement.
{"formula": "Sr5PbS6", "space_group": "C2/m", "property": "band gap", "method": {"name": "HSE06, without phonons or spin–orbit coupling, but for the values that name the coupling", "program": "dft", "known_error": "In our tests on 150 semiconductors to which it gave 1 to 4 eV, HSE06 missed the measured gap by 0.3 eV on average, and was up to about 1 eV too narrow in ionic ones."}, "notes": ["The change that spin–orbit coupling makes to the gap is from HSE06 made self-consistent with it.", "Coordinates of k are in the reciprocal axes of the conventional cell."], "values": {"band_gap_eV": 3.38, "gap_type": "indirect", "valence_top_at": "zone-boundary point k = (0, 0, 0.5)", "conduction_bottom_at": "zone-boundary point k = (0, 1, 0)", "least_direct_gap_eV": 3.66, "least_direct_gap_at": "zone-boundary point k = (0, 1, 0)", "band_gap_with_spin_orbit_eV": 3.36, "least_direct_gap_with_spin_orbit_eV": 3.57}, "structure": {"cell": {"a": 7.358, "b": 12.744, "c": 7.356, "beta": 109.47}, "sites": [["Sr", "2a", 0, 0, 0], ["Sr", "4g", 0, 0.3347, 0], ["Sr", "4h", 0, 0.167, 0.5], ["Pb", "2d", 0, 0.5, 0.5], ["S", "4i", 0.2487, 0, 0.7505], ["S", "8j", 0.249, 0.1673, 0.2491]], "relaxed_in": "r²SCAN+rVV10", "starting_structure": "a calculated one from the Alexandria database"}, "ground_state": {"method": "r²SCAN+rVV10", "program": "dft", "energy_above_hull_meV_per_atom": 6, "band_gap_eV": 2.89, "band_gap_with_spin_orbit_eV": 2.87, "magnetic_order": "none"}, "run_times": {"this_property": ["HSE06 single point with band energies, 2 runs (12 atoms): 6 s (18 k-points, bands at 1 k-point) and 12 s (3×3×3 k-mesh, bands at 7 k-points) on 16 vCPUs (AMD EPYC).", "HSE06+SOC single point with band energies (12 atoms, 18 k-points, bands at 1 k-point): 46 s on 16 vCPUs (AMD EPYC).", "Together these used 17 vCPU-minutes."]}}